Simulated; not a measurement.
{"material": "amorphous SiO₂/largely crystalline HfO₂ with an oxide layer of 50% Ce and 50% Nb", "family": "dipole layers between amorphous silica and largely crystalline hafnia", "design": {"dopant": "Nb", "codopant": "Ce", "share": 50}, "added_cations_1e14_per_cm2": {"Ce": 3.63, "Nb": 3.63}, "method": "Learned potentials made this structure. NEP89 quenched the two films, and PET-MAD relaxed them, and then, with every mass set to 25 u, melted the middle of the stack at 5000 K, held it at 3200 K for 4.5 ps, cooled it to 1400 K in 9 ps and then to 100 K, and relaxed it. r²SCAN at 500 eV (PAW, Γ point, dipole correction) then relaxed it for up to 12 steps, towards 0.12 eV/Å. Atoms tagged 0 stayed where the potentials put them, and those tagged 2 moved as one body. The undoped stacks' and crystalline oxides' values were calculated beforehand in the DFT code, with the same PAW files. A threshold shift is the vacuum step of a blank, which is the same stack with a layer of HfO₂, less this stack's.", "check_against_measurements": "This method missed its check: for six elements, differences between mean shifts were 0.32 V off, where 0.25 was allowed and predicting no change gives 0.44. That supports a large change's direction, and not its size. The other quantities are unchecked. No measured shift was compared for Ce. No measured shift was compared for Nb.", "limits": "There is no silicon channel, gate metal or fixed charge, and the layer was put at the interface by hand. The potentials have no explicit long-range electrostatics. PET-MAD's energies favour large dipoles more than r²SCAN's do, so it probably exaggerates differences between layers. The slab's free faces can set its gap. The melt's height is fixed by an assumed volume for each oxide, which the added thickness mostly repeats.", "note": "This is one small glass. Its step scatters from glass to glass by 0.6 to 1.2 V, depending on the layer, so only the mean of many is a prediction. A state's shares are as the DFT code divides it among the atoms, and another division would give other shares.", "zero_of_the_shifts": "The blank only adds HfO₂ to HfO₂, which should shift nothing, yet its vacuum step lies 0.26 ± 0.05 V from that of the stack with no layer, for an unknown cause. So the zero of these shifts is unsure by about that much, and those from the blank were mostly more negative than the measured ones.", "threshold_shift_of_all_cells_V": {"mean": -0.477, "standard_error": 0.052, "cells": 123, "mean_from_the_stack_with_no_layer": -0.204}, "r2SCAN": {"vacuum_step_hafnia_less_silica_eV": -1.411, "slab_gap_eV": 0.928, "highest_filled_state_shares": {"O": 0.95, "Si": 0.0, "Hf": 0.05, "Nb": 0.0, "Ce": 0.0}, "lowest_empty_state_shares": {"O": 0.04, "Si": 0.0, "Hf": 0.0, "Nb": 0.0, "Ce": 0.96}, "threshold_shift_V": 0.135, "largest_force_left_eV_per_angstrom": 0.082, "dopants": {"Ce": {"effective_coordination_number": 4.44, "oxygen_bond_angstrom": 2.233, "share_of_its_oxygens_on_Si": 0.26, "share_of_its_oxygens_on_Hf": 0.63}, "Nb": {"effective_coordination_number": 4.32, "oxygen_bond_angstrom": 1.893, "share_of_its_oxygens_on_Si": 0.17, "share_of_its_oxygens_on_Hf": 0.67}}, "Si_O_Si_bridges": 42, "oxygens_on_one_Si": 12, "O_O_bonds": 0}, "structure_from_the_learned_potentials": {"cell_angstrom": [10.5, 10.5, 30.0], "elements": "O O O O O O Si O Si Si Si O O O O O Si Si Si O O O O O O Si Si Si O O O Si O O O O Si O O O O Si O O O O Si Si O O Si Si O O Si O O O O O Si Si Si Si O O O Si O O O Si O O Hf O O Hf Hf Hf O O O Hf O O O O Hf O O O Hf O O Hf O O O O Hf O Hf O O Hf O O O O O O Hf Hf Hf O Hf Hf O O O Hf Hf O Hf O O O Hf O Hf O O O O O O O O Hf Hf O O Hf O O O Nb O Nb O O O Nb Ce O Ce O O Ce O O O O O Nb O Ce O O", "tags": "01000110010010111010110110011101111010000110111101110000110000011010101022221112112112212212212122211122122221112211111112221112121121212122221111111111111111111111111111", "positions_angstrom": [[2.609, 7.785, 8.37], [6.567, 6.103, 12.147], [5.663, 5.964, 8.587], [4.306, 8.141, 6.422], [8.296, 1.01, 6.258], [6.251, 8.402, 11.062], [8.986, 0.482, 9.678], [8.242, 5.737, 7.582], [5.286, 4.387, 8.521], [8.899, 7.158, 13.591], [10.488, 8.053, 6.536], [6.395, 3.799, 7.512], [2.137, 0.634, 11.696], [2.153, 3.563, 5.802], [4.891, 3.991, 10.073], [1.609, 9.813, 9.364], [9.07, 2.951, 11.301], [8.825, 5.439, 6.096], [1.321, 8.238, 9.178], [3.838, 4.085, 7.859], [4.299, 2.198, 14.166], [3.552, 5.937, 11.369], [0.274, 1.742, 6.092], [7.685, 10.003, 9.578], [4.852, 5.34, 15.825], [6.728, 1.001, 6.589], [0.624, 3.317, 6.336], [5.19, 9.408, 11.749], [7.835, 6.796, 9.835], [10.162, 0.107, 10.749], [6.477, 1.127, 8.217], [6.094, 10.49, 9.326], [10.395, 7.142, 14.219], [5.381, 0.244, 10.77], [7.839, 3.974, 11.523], [6.797, 8.0, 7.606], [0.972, 3.436, 9.444], [1.538, 8.068, 6.018], [9.853, 0.628, 8.286], [2.889, 5.972, 6.347], [6.051, 10.086, 6.165], [2.809, 7.367, 11.574], [10.256, 3.734, 10.482], [4.785, 4.361, 5.442], [2.182, 4.404, 9.869], [3.15, 3.302, 12.008], [3.478, 4.388, 10.84], [1.223, 0.494, 10.382], [9.567, 6.902, 5.798], [1.402, 1.889, 9.583], [5.162, 6.735, 16.646], [7.324, 7.262, 11.279], [9.976, 4.324, 5.766], [4.895, 9.647, 8.486], [7.15, 6.618, 8.399], [6.222, 2.207, 5.605], [2.295, 7.48, 13.113], [1.465, 7.514, 10.63], [7.487, 4.775, 5.333], [0.604, 3.731, 7.89], [3.409, 4.463, 6.325], [5.507, 8.925, 7.168], [6.265, 3.812, 5.891], [7.291, 4.798, 12.783], [3.776, 8.661, 11.417], [0.049, 7.833, 8.188], [8.652, 5.491, 13.48], [2.859, 7.511, 6.786], [8.653, 7.722, 12.099], [9.984, 9.557, 6.187], [5.545, 9.692, 13.286], [9.77, 0.587, 6.679], [8.857, 3.569, 22.653], [1.864, 8.82, 22.66], [7.108, 10.233, 23.138], [3.608, 1.174, 24.667], [5.794, 1.373, 16.287], [4.584, 1.354, 17.915], [2.037, 3.359, 20.434], [5.359, 2.321, 24.241], [9.424, 2.482, 18.126], [0.787, 6.64, 17.761], [3.613, 8.865, 24.618], [7.112, 6.096, 19.239], [9.479, 5.465, 16.167], [1.86, 6.098, 22.85], [7.11, 6.424, 24.663], [3.265, 0.146, 17.232], [7.109, 4.983, 23.137], [1.86, 3.57, 22.656], [1.301, 9.467, 18.596], [5.362, 3.567, 22.654], [3.609, 10.233, 23.142], [3.625, 8.411, 19.38], [8.859, 8.818, 22.657], [5.45, 3.286, 15.442], [0.111, 6.424, 24.665], [5.358, 0.846, 22.853], [7.11, 1.175, 24.663], [3.866, 2.46, 19.646], [9.903, 1.171, 14.47], [0.082, 9.765, 21.058], [8.858, 2.321, 24.238], [3.611, 3.616, 24.612], [3.548, 10.163, 21.099], [1.862, 7.569, 24.243], [1.86, 0.848, 22.852], [0.109, 1.176, 24.665], [3.611, 6.422, 24.663], [1.822, 4.86, 15.568], [7.161, 4.847, 20.987], [5.476, 4.984, 19.019], [0.109, 10.235, 23.141], [3.61, 4.983, 23.137], [8.69, 9.083, 20.459], [6.734, 7.824, 20.127], [2.979, 8.725, 17.46], [2.945, 4.857, 17.164], [3.942, 3.163, 16.936], [1.248, 7.126, 20.449], [3.724, 6.668, 17.53], [5.36, 7.57, 24.239], [1.86, 2.321, 24.241], [0.109, 8.866, 24.616], [5.309, 9.29, 20.371], [6.622, 6.703, 17.354], [6.894, 2.425, 19.992], [8.859, 0.845, 22.85], [1.937, 9.034, 20.514], [5.358, 8.818, 22.654], [5.316, 3.711, 20.481], [7.102, 10.144, 21.092], [5.36, 6.095, 22.848], [9.004, 10.446, 19.096], [7.107, 8.866, 24.613], [8.034, 0.55, 14.554], [7.11, 3.617, 24.615], [8.207, 9.158, 16.846], [0.106, 3.617, 24.612], [0.109, 4.985, 23.138], [8.86, 7.57, 24.242], [8.86, 6.097, 22.851], [0.889, 1.843, 19.813], [0.102, 0.679, 18.288], [8.829, 4.885, 18.775], [8.434, 1.886, 10.252], [9.596, 3.039, 15.434], [0.228, 6.059, 19.393], [9.608, 2.453, 12.742], [2.817, 1.758, 13.176], [1.592, 8.446, 15.951], [0.198, 4.553, 20.85], [7.032, 3.708, 16.73], [8.797, 3.865, 16.975], [9.526, 7.82, 16.526], [3.569, 4.629, 21.083], [6.574, 9.823, 15.242], [5.563, 10.442, 18.855], [6.495, 3.968, 13.864], [0.229, 4.627, 14.373], [7.954, 7.858, 14.678], [9.174, 7.31, 19.419], [0.104, 9.904, 13.705], [4.864, 8.287, 16.148], [1.356, 2.325, 14.096], [1.613, 8.945, 14.145], [1.759, 4.503, 18.781], [8.765, 3.005, 20.334], [0.017, 0.59, 16.312], [2.791, 10.336, 14.069]]}, "structure_after_r2SCAN": {"cell_angstrom": [10.5, 10.5, 30.0], "elements": "O O O O O O Si O Si Si Si O O O O O Si Si Si O O O O O O Si Si Si O O O Si O O O O Si O O O O Si O O O O Si Si O O Si Si O O Si O O O O O Si Si Si Si O O O Si O O O Si O O Hf O O Hf Hf Hf O O O Hf O O O O Hf O O O Hf O O Hf O O O O Hf O Hf O O Hf O O O O O O Hf Hf Hf O Hf Hf O O O Hf Hf O Hf O O O Hf O Hf O O O O O O O O Hf Hf O O Hf O O O Nb O Nb O O O Nb Ce O Ce O O Ce O O O O O Nb O Ce O O", "tags": "01000110010010111010110110011101111010000110111101110000110000011010101022221112112112212212212122211122122221112211111112221112121121212122221111111111111111111111111111", "positions_angstrom": [[2.609, 7.785, 8.37], [6.5, 6.143, 12.118], [5.663, 5.964, 8.587], [4.306, 8.141, 6.422], [8.296, 1.01, 6.258], [6.184, 8.427, 11.009], [8.976, 0.5, 9.672], [8.242, 5.737, 7.582], [5.286, 4.387, 8.521], [8.79, 7.202, 13.585], [10.488, 8.053, 6.536], [6.395, 3.799, 7.512], [2.09, 0.653, 11.714], [2.153, 3.563, 5.802], [4.867, 4.023, 10.082], [1.598, 9.821, 9.377], [9.029, 3.009, 11.259], [8.825, 5.439, 6.096], [1.317, 8.244, 9.173], [3.838, 4.085, 7.859], [4.217, 2.246, 14.148], [3.5, 5.96, 11.42], [0.274, 1.742, 6.092], [7.676, 10.018, 9.596], [4.746, 5.434, 15.768], [6.728, 1.001, 6.589], [0.624, 3.317, 6.336], [5.133, 9.44, 11.708], [7.826, 6.812, 9.837], [10.138, 0.126, 10.755], [6.477, 1.127, 8.217], [6.087, 10.494, 9.322], [10.293, 7.197, 14.209], [5.351, 0.277, 10.748], [7.782, 4.014, 11.48], [6.797, 8.0, 7.606], [0.951, 3.469, 9.446], [1.538, 8.068, 6.018], [9.853, 0.628, 8.286], [2.889, 5.972, 6.347], [6.051, 10.086, 6.165], [2.762, 7.399, 11.586], [10.225, 3.799, 10.466], [4.785, 4.361, 5.442], [2.162, 4.447, 9.854], [3.092, 3.339, 11.993], [3.449, 4.429, 10.833], [1.196, 0.51, 10.382], [9.567, 6.902, 5.798], [1.366, 1.921, 9.613], [5.057, 6.848, 16.553], [7.262, 7.298, 11.253], [9.976, 4.324, 5.766], [4.895, 9.647, 8.486], [7.15, 6.618, 8.399], [6.222, 2.207, 5.605], [2.217, 7.554, 13.113], [1.434, 7.515, 10.624], [7.487, 4.775, 5.333], [0.604, 3.731, 7.89], [3.409, 4.463, 6.325], [5.507, 8.925, 7.168], [6.265, 3.812, 5.891], [7.22, 4.831, 12.738], [3.719, 8.692, 11.397], [0.049, 7.833, 8.188], [8.573, 5.532, 13.46], [2.859, 7.511, 6.786], [8.561, 7.787, 12.106], [9.984, 9.557, 6.187], [5.48, 9.726, 13.244], [9.77, 0.587, 6.679], [8.711, 3.615, 22.62], [1.718, 8.866, 22.627], [6.962, 10.28, 23.106], [3.462, 1.22, 24.634], [5.714, 1.464, 16.257], [4.495, 1.442, 17.882], [1.899, 3.43, 20.4], [5.213, 2.367, 24.208], [9.244, 2.537, 18.102], [0.666, 6.76, 17.743], [3.467, 8.911, 24.585], [6.955, 6.172, 19.186], [9.41, 5.53, 16.15], [1.715, 6.144, 22.818], [6.964, 6.471, 24.63], [3.183, 0.249, 17.169], [6.963, 5.03, 23.104], [1.714, 3.616, 22.623], [1.198, 9.588, 18.561], [5.217, 3.613, 22.621], [3.463, 10.279, 23.109], [3.468, 8.468, 19.358], [8.713, 8.864, 22.624], [5.345, 3.368, 15.399], [-0.035, 6.47, 24.632], [5.212, 0.893, 22.82], [6.964, 1.221, 24.63], [3.719, 2.549, 19.594], [9.807, 1.244, 14.426], [-0.064, 9.834, 21.019], [8.713, 2.368, 24.205], [3.465, 3.662, 24.579], [3.405, 10.232, 21.066], [1.716, 7.615, 24.21], [1.714, 0.894, 22.819], [-0.037, 1.222, 24.632], [3.466, 6.469, 24.63], [1.724, 4.945, 15.617], [7.013, 4.907, 20.935], [5.289, 5.083, 18.979], [-0.036, 10.281, 23.108], [3.464, 5.03, 23.104], [8.543, 9.133, 20.427], [6.578, 7.876, 20.098], [2.857, 8.843, 17.448], [2.895, 4.956, 17.184], [3.859, 3.258, 16.9], [1.09, 7.195, 20.425], [3.621, 6.807, 17.438], [5.214, 7.616, 24.206], [1.714, 2.367, 24.208], [-0.037, 8.912, 24.583], [5.166, 9.352, 20.344], [6.492, 6.802, 17.314], [6.738, 2.52, 19.905], [8.714, 0.891, 22.817], [1.793, 9.108, 20.49], [5.212, 8.864, 22.621], [5.159, 3.805, 20.444], [6.967, 10.205, 21.05], [5.214, 6.142, 22.815], [8.879, 10.453, 19.031], [6.961, 8.913, 24.58], [7.945, 0.653, 14.496], [6.964, 3.664, 24.582], [8.146, 9.26, 16.774], [-0.039, 3.663, 24.579], [-0.036, 5.031, 23.105], [8.714, 7.616, 24.209], [8.715, 6.143, 22.818], [0.715, 1.95, 19.765], [-0.049, 0.757, 18.255], [8.684, 4.948, 18.732], [8.431, 1.921, 10.217], [9.491, 3.132, 15.389], [0.097, 6.13, 19.359], [9.549, 2.53, 12.712], [2.728, 1.824, 13.167], [1.461, 8.555, 15.939], [0.035, 4.612, 20.801], [6.907, 3.822, 16.697], [8.667, 3.937, 16.948], [9.456, 7.894, 16.475], [3.423, 4.7, 21.047], [6.471, 9.92, 15.212], [5.417, 10.49, 18.816], [6.407, 4.012, 13.816], [0.154, 4.697, 14.378], [7.84, 7.887, 14.676], [9.022, 7.361, 19.374], [-0.001, 9.954, 13.712], [4.789, 8.392, 16.041], [1.272, 2.447, 14.079], [1.539, 9.036, 14.131], [1.642, 4.609, 18.76], [8.605, 3.098, 20.305], [-0.077, 0.722, 16.276], [2.713, 10.418, 14.087]]}, "run_times": ["melt and quench of 2 cells with the learned potential PET-MAD, 64 runs (170 atoms): 2,594 to 6,460 s each on 4 vCPUs (AMD EPYC, Intel Xeon).", "r²SCAN relaxation, 128 runs (170 atoms): 470 to 13,228 s each on 16 vCPUs (AMD EPYC, Intel Xeon).", "HSE06 single point, 4 runs (170 atoms): 803 to 1,091 s each on 16 vCPUs (AMD EPYC)."]}